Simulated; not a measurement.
{"material": "amorphous B₂O₃ on GaAs", "family": "amorphous insulators on silicon, germanium and other cubic channels", "design": {"channel": "GaAs", "host": "B", "guest": null, "share": 0.1, "nitrogen": 0}, "what": "band alignment of amorphous B₂O₃ and GaAs(001), as the mean of 9 stacks", "method": "A stack is periodic, with two abrupt interfaces on GaAs(001), and has no native oxide, interlayer, hydrogen or fixed charge. Both of the channel's faces end in Ga. The insulator has just enough extra anions to take the electrons of the faces' cut bonds. The insulator was melted and quenched between the faces by the learned potential PET-MAD, with every mass set to 25 u, under restraints that keep the channel whole, its back bonds free of anions, the anions apart and the film unpolarised. Then r²SCAN relaxed it for up to about eight steps at one k-point, with the channel's inner planes held, and lined up the two sides by the potentials at their atoms. The insulator's edges are medians over 6 cells of the glass alone, which PET-MAD quenched and r²SCAN relaxed. They are from PBE0 with 1/ε∞ of exact exchange, in one snapshot of PET-MAD's zero-point and 300 K vibrations. The channel's edges are HSE06's at r²SCAN's lattice, with the valence edge raised as spin–orbit coupling raises r²SCAN's. The code is our DFT code, but for the channel's lattice and spin–orbit shift and the glass's ε∞, which are VASP's. The optical permittivity is from r²SCAN in VASP.", "check_against_measurements": {"summary": "This method failed its check, against internal photoemission from one group on 12 channels and photoemission from seven groups on silicon. Between channels, a change in the insulator's conduction edge over the channel's valence edge was 0.68 eV off (root mean square), where 0.5 was allowed and predicting no change gives 0.70. A change of insulator was 0.69 eV off for electrons, against 0.64, and 0.87 for holes, against 0.92. Without silica, both were about twice as far off as predicting no change. Against internal photoemission, the conduction edges of insulators other than silica lay 0.5 eV too low on silicon, on average, and 0.5 eV too high on germanium. Barriers for holes were 0.7 eV too high on average, and Al₂O₃'s and HfO₂'s on silicon 0.9 to 2.3 eV too high. Nine of the alloy channels weren't compared, SiGe among them. The channel's gap, which the barrier for electrons subtracts, is unchecked, as are the density, the permittivity and the bonds.", "properties": {}}, "caveats": ["The potential feels no long-range field, and it sets where the ions near the interface end up, and so the interface's dipole. Melting eight pairs again in r²SCAN moved their mean barriers by up to 0.7 eV, and the standard errors leave that out.", "A stack has a gap if r²SCAN gives it over 0.3 eV at its one k-point. The others are averaged in, and the mean is unsound if they are the majority.", "By our own rule, a cell is partly crystallised if its cations' strongest Bragg peak is over half a perfect crystal's. Glassy ones have 0.15 to 0.4 of it, and some lie between.", "The hybrid's gaps of these glasses can miss those of real films by about 2 eV either way. Silica's is 9.9 eV against a measured 8.9 (Afanas'ev and Stesmans, 2000)."], "percent_of_stacks_with_a_gap": 100.0, "channel_gap_ev": 1.231, "values": {"electron_barrier_ev": 3.927, "hole_barrier_ev": 5.225, "insulator_gap_ev": 10.384, "density_g_cm3": 1.553, "optical_permittivity": 1.93}, "standard_errors_of_sampling": {"electron_barrier_ev": 0.309, "hole_barrier_ev": 0.333, "insulator_gap_ev": 0.211, "density_g_cm3": 0.052, "optical_permittivity": 0.038}, "standard_deviation_between_stacks_ev": 0.894, "with_the_glass_edges_from": {"r2scan": {"electron_barrier_ev": 2.832, "hole_barrier_ev": 2.537}, "hse06": {"electron_barrier_ev": 2.952, "hole_barrier_ev": 3.442}, "dielectric_dependent_pbe0_at_rest": {"electron_barrier_ev": 4.046, "hole_barrier_ev": 5.638}}, "partly_crystallised_but_counted_with_the_rest": {"stacks": "0 of 9", "cells_of_the_glass": "0 of 6"}, "definitions": "The barrier for holes is the channel's valence edge less the insulator's, and that for electrons is the insulator's conduction edge less the channel's. By our own rule, the glass's valence edge passes over one filled level for every 20 anions, which in oxides usually puts it 0.2 to 0.7 eV under the highest, and with nitrogen can put it further. Its conduction edge passes over up to as many empty levels that are spread over fewer than ten atoms.", "run_times": ["r²SCAN and HSE06 on the channel's crystal in our DFT code (8 atoms): 46 s on 16 vCPUs (Intel Xeon).", "melt, quench and vibrations of the glass with PET-MAD, 6 runs (130 atoms): 1,594 to 1,760 s each on 4 vCPUs (Intel Xeon).", "r²SCAN relaxation of the glass in our DFT code, 6 runs (130 atoms): 505 to 1,236 s each on 16 vCPUs (AMD EPYC, Intel Xeon).", "levels of the glass in our DFT code, once with HSE06 and twice with dielectric-dependent PBE0, 6 runs (130 atoms): 222 to 370 s each on 16 vCPUs (AMD EPYC, Intel Xeon).", "melt and quench of the insulator on the channel with PET-MAD, 9 runs (265 atoms): 670 to 4,117 s each on 16 vCPUs (AMD EPYC, Intel Xeon).", "r²SCAN relaxation of the stack in our DFT code, 9 runs (265 atoms): 234 to 648 s each on 16 vCPUs (AMD EPYC, Intel Xeon).", "melt and quench of the insulator on the channel with PET-MAD, with no result as it passed its time limit: 21,604 s on 16 vCPUs (AMD EPYC)."]}